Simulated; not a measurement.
{"formula": "MnCoSb", "space_group": "Fm-3m", "property": "surface energy and work function", "of": {"face": "(1 1 1)", "terminations": ["half a plane of Mn, with Co at 0.90 Å beneath it as cut", "half a plane of Mn, with Co at 0.90 Å beneath it as cut"]}, "method": {"name": "r²SCAN on a slab", "program": "dft", "known_error": "In our r²SCAN tests on four faces of Fe and Ni, work functions were 0.25 to 1.0 eV too low, and Fe's mean surface energy matched measurement; other magnets' are untested."}, "notes": ["The slab was started in the crystal's magnetic order, and no other was tried at the face.", "The surface stress is rough: in our test on one face of a metal, it went from 0.8 to 1.9 N/m with the mesh and the thickness.", "The moments are sizes, for each element's outermost atoms, however deep those lie. Each is within a sphere whose radius is about 0.4 of its atom's shortest bond, so a change in that bond at the face changes the value by that alone.", "The cut leaves half of one plane on each side, and a face that ends in a whole plane can have very different values.", "The cut breaks 20.3 Mn–Sb (2.83 to 2.92 Å), 10.2 Mn–Co (2.55 Å) and 3.4 Co–Sb (2.58 Å) bonds per nm², for the two new faces together.", "The slab's two sides end in the same planes, but their atoms may lie differently, so its energy and stress are their means, and any pair of numbers has one for each.", "The slab is bare and stoichiometric. A learned potential (PET-OMat) chose its cut and starting positions, from which r²SCAN relaxed it, with its middle held. A reconstruction may have been missed, and no other thickness was tried.", "The values leave out spin–orbit coupling.", "The remaining notes are on the crystal's structure and ground state.", "r²SCAN can give a metal moments that are too large, or that the real one lacks, and can choose the wrong order.", "r²SCAN's large moments on Mn made several metals' volumes over 5% too large in our tests."], "structure": {"cell": {"a": 11.673}, "sites": [["Mn", "4a", 0, 0, 0], ["Mn", "4b", 0.5, 0.5, 0.5], ["Mn", "24d", 0, 0.25, 0.25], ["Co", "32f", 0.1222, 0.1222, 0.1222], ["Sb", "8c", 0.25, 0.25, 0.25], ["Sb", "24e", 0.2579, 0, 0]], "relaxed_in": "r²SCAN", "starting_structure": "a calculated one from the Open Quantum Materials Database", "slab": {"atoms": 48, "thickness_A": 13.5, "surface_cell": {"a": 8.25, "b": 8.25, "gamma": 120.0}}}, "values": {"mean_surface_energy_J_per_m2": 1.33, "work_function_eV": [3.71, 3.72], "mean_tensile_surface_stress_averaged_over_directions_N_per_m": 0.5, "outer_atoms_move_out_from_slab_middle_A": [{"Mn": -0.21}, {"Mn": -0.2}], "moment_within_spheres_of_topmost_atoms_μB": [{"Mn": {"least": 3.99, "greatest": 4.31}, "Co": 1.47}, {"Mn": 3.96, "Co": 1.39}], "their_moment_within_spheres_in_the_crystal_μB": [{"Mn": 3.86, "Co": 0.88}, {"Mn": 3.81, "Co": 0.88}]}, "ground_state": {"method": "r²SCAN", "program": "dft", "energy_above_hull_meV_per_atom": 0, "magnetic_order": "ferrimagnetic"}, "notes_on_the_results": {"notes": ["Another cut of this face gives 1.27 J/m², as the mean of its two sides."]}, "run_times": {"this_property": ["The learned potential PET-OMat, first guess at the structure, which DFT may not use (24 atoms): 11 s on 4 vCPUs (Intel Xeon).", "The learned potential PET-OMat, screening and relaxations of candidate slabs, 3 runs (at most 96 atoms): from 75 s to 2.8 min (both of those: 1 face) on 16 vCPUs, summing to 6.0 min.", "r²SCAN relaxation in a fixed cell, 5 runs (spin-polarised, cell with vacuum): from 1.8 min (48 atoms, 25 k-points, 5 steps) to 7.6 min (72 atoms, 20 k-points, 6 steps) on 16 vCPUs (AMD EPYC), summing to 22 min.", "r²SCAN single point, 8 runs (spin-polarised): from 2.0 min (24 atoms, 490 k-points) to 4.5 min (72 atoms, 35 k-points, cell with vacuum) on 16 vCPUs (AMD EPYC), summing to 24 min.", "Together these used 14 vCPU-hours.", "These runs were for 5 cuts of its faces together."]}}